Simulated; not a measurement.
{"formula": "MgAl2Ge2", "space_group": "P-3m1", "property": "relaxed structure and formation energy", "method": {"name": "r²SCAN", "program": "dft", "known_error": "On alloys and other crystals with few anions or none in our tests, it missed measured formation enthalpies by 0.05 eV per atom and volumes by 1.5% on average. Its competing phases and elements may have used any of our builds. Put on one zero, their energies agreed within 0.13 meV per atom in nine of ten, but about one magnetic run in fifty ended in another state."}, "notes": ["A learned potential took the relaxation's first steps, and DFT finished it. No distortion of lower symmetry was looked for, except any that an order of spins or orbitals brings, so the crystal may be unstable against one.", "The hull is built from a list of measured and predicted phases of these elements, in the same method. Most of those were relaxed by a learned potential and then loosely by DFT, which in a few left the potential's cell as it was.", "The states at the Fermi level are averaged over about 0.1 eV.", "The formation energy is relative to hcp Mg, fcc Al and diamond Ge.", "The relaxed crystal is itself among the listed phases, one from the Materials Project."], "structure": {"cell": {"a": 4.094, "c": 6.77}, "sites": [["Mg", "1a", 0, 0, 0], ["Al", "2d", "1/3", "2/3", 0.368], ["Ge", "2d", "1/3", "2/3", 0.7571]], "relaxed_in": "r²SCAN", "before_relaxation": {"source": "a calculated one from the Materials Project", "space_group": "P-3m1", "cell": {"a": 4.094, "c": 6.754}, "sites": [["Mg", "1a", 0, 0, 0], ["Al", "2d", "1/3", "2/3", 0.3676], ["Ge", "2d", "1/3", "2/3", 0.757]]}}, "values": {"formation_energy_eV_per_atom": -0.13, "energy_above_hull_meV_per_atom": 0, "cohesive_energy_eV_per_atom": 3.46, "band_gap_eV": 0.0, "states_at_fermi_level_per_eV_per_atom": 0.09, "unenhanced_sommerfeld_coefficient_mJ_per_K2_per_mol_of_atoms": 0.21, "density_g_per_cm3": 3.78, "volume_Å3_per_atom": 19.66, "magnetic_order": "none", "dimensions_of_bonding": 3, "is_polar": false, "nearest_neighbours_Å": {"Al–Ge": 2.51, "Mg–Ge": 2.88}, "neighbours": {"Mg": "6 Ge at 2.88 Å [octahedron]", "Al": "4 Ge (3 at 2.51 and 1 at 2.63 Å) and 3 Al at 2.96 Å", "Ge": "4 Al (3 at 2.51 and 1 at 2.63 Å) and 3 Mg at 2.88 Å"}, "shortest_distances_of_other_pairs_Å": {"Mg–Al": 3.43}, "lowest_mixture_of_other_formulas": [{"formula": "Al", "share_of_atoms": 0.4}, {"formula": "Mg2Ge", "space_group": "Fm-3m", "share_of_atoms": 0.3, "formation_energy_eV_per_atom": -0.351, "structure_is_from": "the Materials Project"}, {"formula": "Ge", "share_of_atoms": 0.3}], "energy_above_that_mixture_meV_per_atom": -25}, "notes_on_the_results": {"notes": ["Learned potentials relaxed some other structures of this formula and put them higher, and DFT didn't calculate them. The nearest are in space groups Pnma and I4/mmm, and are estimated to lie about 170 and 205 meV per atom higher.", "No moments survive from a start with parallel spins.", "It has no gap, as the valence and conduction bands overlap, by at least 0.29 eV."]}, "run_times": {"relaxation_and_ground_state": ["The learned potential PET-MAD, first guess at the structure, which DFT may not use (5 atoms): 14 s on 4 vCPUs (AMD EPYC).", "r²SCAN single point, 4 runs (5 atoms): from 4 s (450 k-points, spin-polarised, light settings) to 7 s (144 k-points, spin-polarised) on 4 vCPUs, summing to 20 s.", "r²SCAN relaxation (5 atoms, 450 k-points, 5 steps): 7 s on 4 vCPUs (Intel Xeon 6975P-C).", "r²SCAN single point with band energies, 4 runs (5 atoms, 576 k-points): from 3 s (bands at 11 k-points) to 20 s (bands at 918 k-points) on 4 vCPUs, summing to 34 s.", "Together these used 5.0 vCPU-minutes."]}}